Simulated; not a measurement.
{"material": "amorphous HfO₂", "defect": "Rh in place of Hf", "method": "These results are calculated by density functional theory, in the hybrid HSE06 unless a key names another functional. The film is modelled by 6 periodic cells, with no surface, which were chosen from 12 for a low energy and a wide gap. First the learned potential PET-MAD-S 1.6 quenched them from the melt at about 70 K/ps, with springs to keep hot anions from pairing. r²SCAN then aged each by keeping whichever of over 100 local disturbances lowered it, and r²SCAN+rVV10 relaxed it to zero stress. Plain r²SCAN then relaxed its atoms once more. Each site is a random Hf atom of a cell. The film only relaxes about the defect, and isn't melted or annealed with it, so an impurity that was there during growth may be bonded otherwise. Our plane-wave PAW DFT code relaxed each charge at fixed volume and spin, first in r²SCAN (500 eV) from distorted starts and from the neighbouring charges' structures, and then in HSE06 (450 eV) from the best of those, and at some sites also from the bond that two holes make in the cell with nothing added, at Γ. Spin–orbit coupling and zero-point motion are left out. Charged cells have Kumagai and Oba's correction, and vertical levels that of Gake et al., both in our own code, with the film's dielectric constants from perturbation theory in r²SCAN, at Γ in one to three of its cells. A carrier that is trapped away from the defect gets a point charge of its own, even in a neutral cell. Where such a neutral has one pair and no spin, the defect's point charge is shifted by the dipole of the ions' moves. With a distant carrier the correction is rough, and can be off by more than the error stated below.", "known_error": "In our tests, mostly on vacancies, H and main-group guests in oxides and nitrides, a site's thermodynamic level in HSE06 moved by 0.05 eV in VASP at the same structures (root mean square), by 0.2 in a cell four times as large, and by 0.2 with 60% more starts, which moved a mean of six sites by 0.1. Most hardly moved, and a few by 1 eV or more. Those starts moved HSE06's vertical levels by 0.4 eV, and formation energies in both HSE06 and r²SCAN by 0.2, apart from two sites in Si₃N₄. Where we compared them, HSE06's gaps of such cells lay from about 1.5 eV under measured ones (SiO₂ and AlN) to about 1 over (Nb₂O₅), so whether a level near an edge is in a real film's gap isn't settled.", "check_against_measurements": "In HSE06, eleven vertical levels in amorphous oxides were 0.9 eV from measured absorption, photoemission and detrapping energies (root mean square), which misses our bar of 0.6, though an absorption also has the attraction that these leave out. The error in a change was 1.2 eV, against 2.1 for predicting none. HSE06's thermodynamic levels in two silicate glasses failed against redox potentials in melts: under 80% of pairs were in order, and changes were worse than predicting none. A melt compensates each charge and these cells don't, and the errors follow the defect's charge, by about 1 eV for each unit.", "definitions": "A level is the Fermi level at which two relaxed charges are equal in energy, whatever barrier lies between them. A vertical level keeps the atoms of its first charge, and has no attraction between electron and hole. Each method's edges are its own highest filled and lowest empty levels of the same cell with nothing added. They can be tail states, and they and the film's own traps can lie on the miscoordinated atoms that a fast quench leaves. U is the level at which a charge gains an electron less that at which it loses one. It is given only at sites where every carrier is on or beside the defect, and the spin on the Rh changes in both steps with no bond between anions made or broken, so its mean needn't be the difference of the mean levels. A carrier counts as spread if under about half of it lies in a sphere of 15 atoms' volume. So small a cell can't hold a shallow, hydrogen-like state. A state with no unpaired electron is spin-restricted. Each method has its own state of each charge, which is the lowest that it found before any correction, except that one with a spread carrier has to be 0.7 eV lower to count, and one with a carrier trapped elsewhere 0.5 eV. Charges that weren't tried can be lower, as the film itself can trap further carriers. A bond is any contact within 0.45 Å of the covalent radii's sum that no third atom bridges at over 80°. But two cations, or two anions, that have two N or O neighbours in common count as bonded only if they share a filled orbital near the gap. Formation energies have the Fermi level at the method's own valence edge, and exchange atoms with fcc Rh and hcp Hf. They leave out what the glass itself gained, where undoing the defect shows a gain. If the Rh held all the change, its formal valence would be the charge plus 4.", "charges_tried": ["+1", "0", "−1", "−2", "−3"], "sites": 5, "further_sites_left_out_as_their_cells_began_to_crystallise_in_the_search": ["site 2 of 6"], "levels": [{"charges": "+1/0", "above_valence_edge_in_hse06_ev": null, "below_conduction_edge_in_hse06_ev": null, "above_valence_edge_by_site_in_hse06_ev": [1.78, 1.07, 1.31, null, null], "above_valence_edge_where_all_carriers_are_on_or_beside_the_defect_in_hse06_ev": null, "above_valence_edge_in_r2scan_ev": null, "notes_on_hse06": ["At 2 of the 5 sites there is no value, as at charge +1 two holes may do better in the bond that they make in the cell with nothing added, which the search didn't settle.", "At 1 of the 5 sites a carrier lies mainly on the film's atoms beyond the defect's first neighbours at charge +1, in a trap that the film has anyway or that the defect made."]}, {"charges": "0/−1", "above_valence_edge_in_hse06_ev": {"mean": 1.89, "standard_deviation": 0.24, "sites": 5}, "below_conduction_edge_in_hse06_ev": {"mean": 3.77, "standard_deviation": 0.31, "sites": 5}, "above_valence_edge_by_site_in_hse06_ev": [1.99, 1.83, 2.25, 1.61, 1.76], "above_valence_edge_in_r2scan_ev": {"mean": 1.35, "standard_deviation": 0.24, "sites": 5}}, {"charges": "−1/−2", "above_valence_edge_in_hse06_ev": {"mean": 3.24, "standard_deviation": 0.48, "sites": 5}, "below_conduction_edge_in_hse06_ev": {"mean": 2.41, "standard_deviation": 0.5, "sites": 5}, "above_valence_edge_by_site_in_hse06_ev": [3.69, 3.55, 3.47, 2.53, 2.98], "above_valence_edge_in_r2scan_ev": {"mean": 2.53, "standard_deviation": 0.44, "sites": 5}}, {"charges": "−2/−3", "above_valence_edge_in_hse06_ev": {"mean": 3.98, "standard_deviation": 0.46, "sites": 5}, "below_conduction_edge_in_hse06_ev": {"mean": 1.67, "standard_deviation": 0.41, "sites": 5}, "above_valence_edge_by_site_in_hse06_ev": [3.75, 4.51, 3.35, 3.96, 4.33], "above_valence_edge_in_r2scan_ev": {"mean": 3.14, "standard_deviation": 0.41, "sites": 5}}, {"charges": "−1/−3", "above_valence_edge_in_hse06_ev": {"mean": 3.61, "standard_deviation": 0.3, "sites": 5}, "below_conduction_edge_in_hse06_ev": {"mean": 2.04, "standard_deviation": 0.28, "sites": 5}, "above_valence_edge_by_site_in_hse06_ev": [3.72, 4.03, 3.41, 3.25, 3.65], "above_valence_edge_in_r2scan_ev": {"mean": 2.84, "standard_deviation": 0.29, "sites": 5}}], "vertical_levels": [{"from_charge": "+1", "to_charge": "0", "above_valence_edge_in_hse06_ev": null, "below_conduction_edge_in_hse06_ev": null, "above_valence_edge_by_site_in_hse06_ev": [null, 2.01, 2.19, null, null], "notes_on_hse06": ["At 3 of the 5 sites there is no value, as a carrier lay away from the defect, the orbital nearest the gap wasn't the defect's, the changed state wasn't found on it, a calculation failed, or a relaxed state is in doubt. Any mean leaves such sites out."]}, {"from_charge": "0", "to_charge": "+1", "above_valence_edge_in_hse06_ev": {"mean": 0.26, "standard_deviation": 0.15, "sites": 5}, "below_conduction_edge_in_hse06_ev": {"mean": 5.4, "standard_deviation": 0.2, "sites": 5}, "above_valence_edge_by_site_in_hse06_ev": [0.11, 0.18, 0.49, 0.32, 0.18]}, {"from_charge": "0", "to_charge": "−1", "above_valence_edge_in_hse06_ev": {"mean": 2.94, "standard_deviation": 0.22, "sites": 5}, "below_conduction_edge_in_hse06_ev": {"mean": 2.72, "standard_deviation": 0.28, "sites": 5}, "above_valence_edge_by_site_in_hse06_ev": [2.94, 2.74, 3.29, 2.95, 2.77]}, {"from_charge": "−1", "to_charge": "0", "above_valence_edge_in_hse06_ev": {"mean": 0.91, "standard_deviation": 0.25, "sites": 5}, "below_conduction_edge_in_hse06_ev": {"mean": 4.75, "standard_deviation": 0.3, "sites": 5}, "above_valence_edge_by_site_in_hse06_ev": [1.08, 0.95, 1.18, 0.55, 0.77]}, {"from_charge": "−1", "to_charge": "−2", "above_valence_edge_in_hse06_ev": {"mean": 5.02, "standard_deviation": 0.67, "sites": 5}, "below_conduction_edge_in_hse06_ev": {"mean": 0.63, "standard_deviation": 0.7, "sites": 5}, "above_valence_edge_by_site_in_hse06_ev": [5.51, 5.32, 5.58, 4.01, 4.7], "notes_on_hse06": ["At 1 of the 5 sites it lies within the conduction band."]}, {"from_charge": "−2", "to_charge": "−1", "above_valence_edge_in_hse06_ev": {"mean": 1.57, "standard_deviation": 0.22, "sites": 5}, "below_conduction_edge_in_hse06_ev": {"mean": 4.09, "standard_deviation": 0.19, "sites": 5}, "above_valence_edge_by_site_in_hse06_ev": [1.72, 1.77, 1.26, 1.42, 1.66]}, {"from_charge": "−2", "to_charge": "−3", "above_valence_edge_in_hse06_ev": {"mean": 5.27, "standard_deviation": 0.3, "sites": 5}, "below_conduction_edge_in_hse06_ev": {"mean": 0.38, "standard_deviation": 0.25, "sites": 5}, "above_valence_edge_by_site_in_hse06_ev": [5.08, 5.61, 4.88, 5.27, 5.52]}, {"from_charge": "−3", "to_charge": "−2", "above_valence_edge_in_hse06_ev": {"mean": 2.73, "standard_deviation": 0.45, "sites": 5}, "below_conduction_edge_in_hse06_ev": {"mean": 2.93, "standard_deviation": 0.42, "sites": 5}, "above_valence_edge_by_site_in_hse06_ev": [2.51, 3.34, 2.32, 2.39, 3.08]}], "u_by_charge_in_hse06_ev": {"0": null, "−1": {"mean": 1.36, "standard_deviation": 0.34, "sites": 5}, "−2": {"mean": 0.74, "standard_deviation": 0.73, "sites": 5}}, "states_in_hse06": [{"charge": "+1", "sites_by_where_its_carriers_lie": null, "sites_where_it_is_the_lowest_of_the_charges_tried_somewhere_in_the_gap": 3, "sites_where_the_lowest_charge_is_unknown_as_one_has_no_energy": 2, "sites_by_unpaired_electrons": null, "sites_by_element_with_most_spin": null, "sites_with_a_new_bond_between_anions": null, "spin_on_the_added_Rh_where_the_state_has_unpaired_electrons": null, "bonds_of_the_added_Rh": null, "formation_energy_in_r2scan_ev": null}, {"charge": "0", "sites_by_where_its_carriers_lie": {"on or beside the defect": 5}, "sites_where_it_is_the_lowest_of_the_charges_tried_somewhere_in_the_gap": 3, "sites_where_the_lowest_charge_is_unknown_as_one_has_no_energy": 2, "sites_by_unpaired_electrons": {"1": 5}, "sites_by_element_with_most_spin": {"Rh": 5}, "spin_on_the_added_Rh_where_the_state_has_unpaired_electrons": {"mean": 0.66, "standard_deviation": 0.02, "sites": 5}, "bonds_of_the_added_Rh": {"O": {"mean_number": 6.0, "mean_length_angstrom": 2.0}}, "formation_energy_in_r2scan_ev": {"mean": 9.53, "standard_deviation": 0.47, "sites": 5}}, {"charge": "−1", "sites_by_where_its_carriers_lie": {"on or beside the defect": 5}, "sites_where_it_is_the_lowest_of_the_charges_tried_somewhere_in_the_gap": 3, "sites_where_the_lowest_charge_is_unknown_as_one_has_no_energy": 2, "sites_by_unpaired_electrons": {"0": 5}, "bonds_of_the_added_Rh": {"O": {"mean_number": 5.8, "mean_length_angstrom": 2.05}}, "formation_energy_in_r2scan_ev": {"mean": 10.87, "standard_deviation": 0.39, "sites": 5}}, {"charge": "−2", "sites_by_where_its_carriers_lie": {"on or beside the defect": 5}, "sites_where_it_is_the_lowest_of_the_charges_tried_somewhere_in_the_gap": 2, "sites_where_the_lowest_charge_is_unknown_as_one_has_no_energy": 2, "sites_by_unpaired_electrons": {"1": 4, "3": 1}, "sites_by_element_with_most_spin": {"Rh": 5}, "spin_on_the_added_Rh_where_the_state_has_unpaired_electrons": {"mean": 1.14, "standard_deviation": 0.71, "sites": 5}, "bonds_of_the_added_Rh": {"O": {"mean_number": 4.6, "mean_length_angstrom": 2.11}}, "formation_energy_in_r2scan_ev": {"mean": 13.4, "standard_deviation": 0.34, "sites": 5}}, {"charge": "−3", "sites_by_where_its_carriers_lie": {"on or beside the defect": 5}, "sites_where_it_is_the_lowest_of_the_charges_tried_somewhere_in_the_gap": 3, "sites_where_the_lowest_charge_is_unknown_as_one_has_no_energy": 2, "sites_by_unpaired_electrons": {"0": 4, "2": 1}, "sites_by_element_with_most_spin": {"Rh": 1}, "spin_on_the_added_Rh_where_the_state_has_unpaired_electrons": {"mean": 1.76, "sites": 1}, "bonds_of_the_added_Rh": {"O": {"mean_number": 4.0, "mean_length_angstrom": 2.11}}, "formation_energy_in_r2scan_ev": {"mean": 16.55, "standard_deviation": 0.47, "sites": 5}}], "film": {"cells": 6, "atoms_in_a_cell": {"Hf": 36, "O": 72}, "atoms_of_all_its_cells_by_number_of_bonds_in_r2scan": {"Hf": {"5": 4, "6": 77, "7": 113, "8": 20, "9": 2}, "O": {"2": 9, "3": 265, "4": 152, "5": 6}}, "density_in_r2scan_rvv10_g_per_cm3": 9.64, "static_dielectric_constant_in_r2scan": 19.14, "electronic_dielectric_constant_in_r2scan": 4.52, "gap_in_hse06_ev": 5.62, "gap_in_r2scan_ev": 4.49, "cells_found_to_trap_one_hole_stably_with_nothing_added_in_hse06": "6 of 6", "level_of_that_hole_above_valence_edge_in_hse06_ev": {"mean": 1.0, "standard_deviation": 0.14, "sites": 6}, "cells_found_to_trap_one_electron_stably_with_nothing_added_in_hse06": "5 of 5", "level_of_that_electron_above_valence_edge_in_hse06_ev": {"mean": 5.04, "standard_deviation": 0.13, "sites": 5}}, "run_times": ["a batch of r²SCAN relaxations in our DFT code, 125 runs (108 atoms): 16 to 1,766 s each on 16 vCPUs (AMD EPYC, Intel Xeon).", "a batch of HSE06 relaxations in our DFT code, 44 runs (108 atoms): 52 to 3,187 s each on 16 vCPUs (AMD EPYC, Intel Xeon).", "a batch of HSE06 single points in our DFT code, 6 runs (108 atoms): 876 to 1,216 s each on 16 vCPUs (AMD EPYC).", "a further HSE06 relaxation in our DFT code, 2 runs (108 atoms): 358 to 1,499 s each on 16 vCPUs (Intel Xeon).", "a further r²SCAN relaxation in our DFT code (108 atoms): 22 s on 16 vCPUs (Intel Xeon)."]}